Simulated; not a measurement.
{"formula": "LaIr3P2", "space_group": "C2/m", "property": "orbital make-up of the electronic states", "method": {"name": "r²SCAN, with Löwdin's projections of the states", "program": "our DFT code", "known_error": "In our tests on 61 crystals, our DFT code and VASP agreed within 0.05 eV on a centre and 1 point on a share nine times in ten, but another choice of orbitals often changes a share by 10 to 60% of itself, and typically moves a centre by 0.1 eV, or by 0.3 for an early metal's d and 0.7 for a metal's p."}, "notes": ["Our DFT code projects the states on free atoms' orbitals, made orthogonal by Löwdin's method, and our own script averages over energy, so counts and shares are approximate.", "A shell's centre is the mean energy of the middle 80% of its filled states, over all its element's atoms, and its marks are the means around their 10% and 90% points. Its count includes its share of the bonds, so a formally empty shell has one too.", "Energies are from the Fermi level, and states are counted down to −12 eV, or −17 for La 5d and P 3p. A shell may have gaps between its marks, so its centre is a mean and needn't be a level. Weight in a distant band can pull a mark far out, and the centre too.", "Densities of states are of both spins, and are converged to about 5%, except beside narrow peaks and in dips. Those at the Fermi level are averaged over about 0.1 eV, so beside a steep edge they take in its tail.", "The rest of the states lies in shells that aren't named, such as most elements' outer s, or in no orbital, as between the atoms. Most metals' empty p shells aren't projected on, so their neighbours' counts and shares take in part of that weight.", "The d shell of La is wide enough to take in part of the neighbours' states, so its weight in the filled states and at the Fermi level can be too high.", "The f shell of La is empty in the free atom, so its count is mixed in from other states, and its weight in the filled states and at the Fermi level depends much on the projection.", "These states are calculated without spin–orbit coupling, which would split Ir 5d."], "structure": {"cell": {"a": 16.052, "b": 3.949, "c": 9.805, "beta": 107.58}, "sites": [["La", "2a", 0, 0, 0], ["La", "4i", 0.1514, 0, 0.692], ["Ir", "2d", 0, 0.5, 0.5], ["Ir", "4i", 0.0475, 0, 0.3276], ["Ir", "4i", 0.2271, 0, 0.3972], ["Ir", "4i", 0.3263, 0, 0.0526], ["Ir", "4i", 0.364, 0, 0.7878], ["P", "4i", 0.2033, 0, 0.1356], ["P", "4i", 0.3641, 0, 0.5518], ["P", "4i", 0.4645, 0, 0.2256]], "relaxed_in": "r²SCAN", "starting_structure": "a calculated one from the Alexandria database"}, "values": {"filled_shells": {"La 5d": {"electrons_per_atom": 2.3, "centre_eV": -3.64, "lower_mark_eV": -9.6, "upper_mark_eV": -0.9}, "La 4f": {"electrons_per_atom": 0.3, "centre_eV": -2.34, "lower_mark_eV": -5.6, "upper_mark_eV": -0.4}, "Ir 5d": {"electrons_per_atom": 7.9, "centre_eV": -3.45, "lower_mark_eV": -6.4, "upper_mark_eV": -1.3}, "P 3p": {"electrons_per_atom": 3.4, "centre_eV": -5.53, "lower_mark_eV": -8.1, "upper_mark_eV": -1.9}}, "states_at_the_fermi_level_per_eV_per_atom": 0.22, "mean_states_per_eV_per_atom_in_ranges_from_the_fermi_level": {"−1.5 to 0 eV": 0.47, "−0.3 to 0 eV": 0.26, "0 to 0.3 eV": 0.24, "0 to 1.5 eV": 0.42}, "shares_at_the_fermi_level_percent": {"Ir 5d": 55, "P 3p": 17, "La 5d": 14, "La 4f": 3, "the rest": 11}, "states_at_the_fermi_level_per_eV_per_atom_of_its_element": {"La 5d": 0.19, "La 4f": 0.046, "Ir 5d": 0.24, "P 3p": 0.11}}, "ground_state": {"method": "r²SCAN", "program": "our DFT code", "energy_above_hull_meV_per_atom": 38, "magnetic_order": "none"}, "notes_on_the_results": {"notes": ["Within 1.5 eV of the Fermi level the density of states, per eV and atom and averaged over about 0.1 eV, is highest (0.96) at the lower end of that range. Within 1.5 eV of the Fermi level it is lowest (0.21) at +0.10 eV."]}, "run_times": {"this_property": ["Our DFT code, r²SCAN single point with density of states (18 atoms, 324 k-points, 2,023-point k-mesh for the density of states): 2.4 min on 16 vCPUs (AMD EPYC)."]}}